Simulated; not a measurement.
{"formula": "KCa(NH2)3", "space_group": "P2_1/c", "property": "electric field gradients and quadrupole couplings", "method": {"name": "r²SCAN", "program": "dft", "known_error": "In our tests on 74 crystals, 83 quadrupole couplings of various elements lay typically 10% from the measured ones, and within 25% four times in five, though small ones can be far off."}, "notes": ["The gradients are for atoms at rest. Vzz is the tensor's principal value of largest size. A coupling is the size of eQVzz/h, for the isotope's tabulated quadrupole moment Q (Stone, IAEA, INDC(NDS)-0833, 2021). A site's number counts its element's sites in the structure's order.", "Our tests had no ²H, and no ¹⁴N in a molecule. Where water or a CH₃, NH₃ or NH₄ group turns, a measured coupling is an average, and can be far smaller.", "The remaining notes are on the crystal's structure and ground state.", "The gap in r²SCAN is typically 20 to 30% too narrow, by our tests."], "caution": "Some of these results are doubtful; see the notes after them.", "values": {"sites": {"K": {"Vzz_1e21_V_per_m2": -2.03, "asymmetry": 0.68, "isotope": "39K", "quadrupole_coupling_size_MHz": 2.96, "highest_NQR_line_MHz": 1.59}, "Ca": {"Vzz_1e21_V_per_m2": -2.44, "asymmetry": 0.41, "isotope": "43Ca", "quadrupole_coupling_size_MHz": 2.41, "highest_NQR_line_MHz": 0.508}, "N1": {"Vzz_1e21_V_per_m2": -7.38, "asymmetry": 0.87, "Vzz_axis": "at 88° to the line to its nearest atom, an H", "isotope": "14N", "quadrupole_coupling_size_MHz": 3.65, "highest_NQR_line_MHz": 3.53}, "N2": {"Vzz_1e21_V_per_m2": -7.37, "asymmetry": 0.82, "Vzz_axis": "at 89° to the line to its nearest atom, an H", "isotope": "14N", "quadrupole_coupling_size_MHz": 3.64, "highest_NQR_line_MHz": 3.48}, "N3": {"Vzz_1e21_V_per_m2": -7.16, "asymmetry": 0.87, "Vzz_axis": "at 89° to the line to its nearest atom, an H", "isotope": "14N", "quadrupole_coupling_size_MHz": 3.54, "highest_NQR_line_MHz": 3.42}, "H1": {"Vzz_1e21_V_per_m2": 3.85, "asymmetry": 0.11, "isotope": "2H", "quadrupole_coupling_size_MHz": 0.266, "highest_NQR_line_MHz": 0.207}, "H2": {"Vzz_1e21_V_per_m2": 3.79, "asymmetry": 0.1, "isotope": "2H", "quadrupole_coupling_size_MHz": 0.262, "highest_NQR_line_MHz": 0.203}, "H3": {"Vzz_1e21_V_per_m2": 3.82, "asymmetry": 0.11, "isotope": "2H", "quadrupole_coupling_size_MHz": 0.264, "highest_NQR_line_MHz": 0.205}, "H4": {"Vzz_1e21_V_per_m2": 3.79, "asymmetry": 0.13, "isotope": "2H", "quadrupole_coupling_size_MHz": 0.262, "highest_NQR_line_MHz": 0.205}, "H5": {"Vzz_1e21_V_per_m2": 3.74, "asymmetry": 0.12, "isotope": "2H", "quadrupole_coupling_size_MHz": 0.259, "highest_NQR_line_MHz": 0.202}, "H6": {"Vzz_1e21_V_per_m2": 3.81, "asymmetry": 0.1, "isotope": "2H", "quadrupole_coupling_size_MHz": 0.264, "highest_NQR_line_MHz": 0.204}}}, "structure": {"cell": {"a": 6.638, "b": 11.503, "c": 6.643, "beta": 107.51}, "sites": [["K", "4e", 0.2485, 0.088, 0.1132], ["Ca", "4e", 0.3389, 0.7382, 0.5857], ["N", "4e", 0.0917, 0.6644, 0.7643], ["N", "4e", 0.303, 0.5895, 0.3132], ["N", "4e", 0.4011, 0.1711, 0.567], ["H", "4e", 0.0557, 0.5921, 0.8355], ["H", "4e", 0.0462, 0.2106, 0.7732], ["H", "4e", 0.1453, 0.5902, 0.2318], ["H", "4e", 0.2477, 0.1626, 0.5658], ["H", "4e", 0.3457, 0.5088, 0.2773], ["H", "4e", 0.4468, 0.0863, 0.5638]], "relaxed_in": "r²SCAN", "starting_structure": "a calculated one from the Materials Project"}, "ground_state": {"method": "r²SCAN", "program": "dft", "energy_above_hull_meV_per_atom": 0, "magnetic_order": "none"}, "notes_on_the_results": {"notes": ["By Löwdin's projections, N1's p orbital along the axis of Vzz holds 1.78 electrons, and the two across it 1.37 each on average; N2's p orbital along the axis of Vzz holds 1.78 electrons, and the two across it 1.37 each on average; N3's p orbital along the axis of Vzz holds 1.77 electrons, and the two across it 1.37 each on average. These counts move charge from anions to cations, so they compare only between sites with like neighbours, and to about 0.03 electron. In our tests such counts followed large changes of a gradient, but not always those of about 10%.", "Where the asymmetry is near 1, Vzz's sign and axis say little."]}, "run_times": {"this_property": ["r²SCAN single point with electric field gradients (44 atoms, 84 k-points): 12 s on 16 vCPUs (AMD EPYC).", "r²SCAN single point (44 atoms, 84 k-points): 30 s on 16 vCPUs (AMD EPYC).", "Together these used 11 vCPU-minutes."]}}